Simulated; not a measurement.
{"formula": "FeP4", "space_group": "P2_1/c", "property": "Seebeck coefficient against doping and temperature", "of": {"carriers": "holes"}, "method": {"name": "Boltzmann equation at a constant relaxation time, on r²SCAN's bands with spin–orbit coupling", "program": "The DFT code and BoltzTraP2 26.3.1", "known_error": "In our only tests with gaps over 1 eV in r²SCAN, on three oxides and TiCoSb, whose gaps reach 2.2 eV, it fell short of all 14 measured coefficients, typically by a third. Our checks add no k-points between the lines that a note describes, so a value can occasionally be off by several times what they show, above all where many bands cross near an edge, as in a supercell."}, "notes": ["Each mass is that of one parabolic band with as many holes and the same conductivity or Seebeck coefficient. Those are of the holes alone, and count the undoped crystal's own among them.", "The values without an axis are for grains of all orientations side by side. In so low a symmetry the axes are the conductivity's principal ones, which are found anew at each doping and temperature.", "While one sign of carrier conducts, the coefficient depends on how the relaxation time changes with energy, and not on its length. The second set of values has scattering in proportion to the density of states, which in doped crystals missed measurements by more, nearly always falling short, and sometimes had the wrong sign.", "The highest power factor is sought among the dopings of 10¹⁷ to 10²¹ per cm³ that give the coefficient the carriers' own sign, and leave the Fermi level within 0.5 eV of the gap.", "Doping only moves the Fermi level in the static crystal's bands, which is crude at 10²¹ per cm³. Phonon drag and polarons are left out, and whether the crystal can be so doped or so heated isn't calculated.", "The remaining notes are on the crystal's structure and ground state.", "A real form can lie above another if it is made at high pressure or temperature. DFT can also misrank two forms, as r²SCAN puts rutile above anatase, and hcp Co above bcc.", "r²SCAN puts the magnetic metals Cr, Fe and Co too low in energy beside many of their compounds, so one that has been made can seem unstable, most of all where that element is among its competing phases.", "The gap in r²SCAN is typically 20 to 30% too narrow, by our tests."], "caution": "Some of these results are doubtful; see the notes after them.", "structure": {"cell": {"a": 4.615, "b": 13.641, "c": 6.997, "beta": 101.57}, "sites": [["Fe", "2a", 0, 0, 0], ["Fe", "4e", 0.1426, 0.1695, 0.3812], ["P", "4e", 0.0725, 0.7249, 0.8644], ["P", "4e", 0.1961, 0.5535, 0.2506], ["P", "4e", 0.2636, 0.6129, 0.6953], ["P", "4e", 0.3455, 0.1072, 0.1465], ["P", "4e", 0.3686, 0.056, 0.5706], ["P", "4e", 0.4927, 0.2195, 0.9686]], "relaxed_in": "r²SCAN", "starting_structure": "a calculated one from the Materials Project"}, "values": {"net_doping_per_cm3": [1e+18, 1e+19, 1e+20, 1e+21], "seebeck_coefficient_microvolt_per_K": {"300 K": [588, 391, 207, 92], "600 K": [711, 513, 318, 144], "900 K": [575, 567, 372, 182]}, "seebeck_coefficient_with_scattering_by_density_of_states_microvolt_per_K": {"300 K": [516, 319, 130, -10], "600 K": [622, 424, 228, 54], "900 K": [452, 486, 292, 105]}, "seebeck_coefficient_by_axis_microvolt_per_K": {"best conducting": {"300 K": [588, 391, 207, 90], "600 K": [708, 510, 315, 140], "900 K": [675, 562, 365, 174]}, "second": {"300 K": [584, 388, 204, null], "600 K": [713, 515, 321, null], "900 K": [null, null, null, null]}, "third": {"300 K": [596, 399, 215, 91], "600 K": [719, 521, 326, 152], "900 K": [463, 577, 385, 197]}}, "conductivity_over_relaxation_time_1e18_per_ohm_m_s": {"300 K": [0.022, 0.22, 2.0, 12], "600 K": [0.012, 0.12, 1.2, 9.0], "900 K": [0.0096, 0.08, 0.78, 6.6]}, "conductivity_over_relaxation_time_by_axis_1e18_per_ohm_m_s": {"best conducting": {"300 K": [0.038, 0.38, 3.5, 21], "600 K": [0.021, 0.21, 2.0, 15], "900 K": [0.015, 0.13, 1.3, 11]}, "second": {"300 K": [0.017, 0.17, 1.6, null], "600 K": [0.0097, 0.096, 0.93, null], "900 K": [null, null, null, null]}, "third": {"300 K": [0.01, 0.099, 0.94, 6.1], "600 K": [0.006, 0.06, 0.58, 4.5], "900 K": [0.0053, 0.041, 0.4, 3.5]}}, "undoped_seebeck_coefficient_microvolt_per_K": {"600 K": -276, "900 K": null}, "undoped_seebeck_coefficient_with_scattering_by_density_of_states_microvolt_per_K": {"600 K": -500, "900 K": -314}, "undoped_seebeck_coefficient_by_axis_microvolt_per_K": {"best conducting": {"600 K": -592, "900 K": null}, "second": {"600 K": 222, "900 K": null}, "third": {"600 K": -492, "900 K": -418}}, "undoped_conductivity_over_relaxation_time_1e18_per_ohm_m_s": {"600 K": 6.6e-05, "900 K": 0.0061}, "undoped_conductivity_over_relaxation_time_by_axis_1e18_per_ohm_m_s": {"best conducting": {"600 K": 7.8e-05, "900 K": null}, "second": {"600 K": 7.1e-05, "900 K": 0.0064}, "third": {"600 K": 5e-05, "900 K": 0.0047}}, "undoped_carriers_of_each_sign_per_cm3": {"600 K": 2100000000000000.0, "900 K": 2.8e+17}, "fermi_level_below_the_valence_band_top_eV": {"300 K": [-0.11, -0.05, 0.02, 0.11], "600 K": [-0.31, -0.19, -0.07, 0.07], "900 K": [-0.53, -0.35, -0.17, 0.02]}, "conductivity_mass_in_electron_masses": {"300 K": [1.3, 1.3, 1.4, 2.3], "600 K": [2.3, 2.3, 2.4, 3.1], "900 K": [3.5, 3.6, 3.6, 4.3]}, "seebeck_mass_in_electron_masses": {"300 K": [2.1, 2.1, 2.2, 3.3], "600 K": [2.7, 2.7, 2.7, 2.9], "900 K": [2.8, 2.8, 2.8, 2.7]}, "highest_power_factor_over_relaxation_time_1e10_W_per_m_K2_s": {"300 K": 10, "600 K": 19, "900 K": 22}, "doping_at_that_power_factor_per_cm3": {"300 K": 7e+20, "600 K": 7e+20, "900 K": 9e+20}, "seebeck_coefficient_at_that_power_factor_microvolt_per_K": {"300 K": 103, "600 K": 174, "900 K": 188}, "gap_of_these_bands_eV": 1.22}, "ground_state": {"method": "r²SCAN", "program": "dft", "energy_above_hull_meV_per_atom": 6, "magnetic_order": "none"}, "notes_on_the_results": {"notes": ["The undoped crystal's own electrons and holes change the coefficient by 10 μV/K or more up to 10¹⁸ per cm³ at 900 K, and the second set's often at heavier doping and lower temperature too. Those values hang on the gap, and on giving electrons and holes the same relaxation time. r²SCAN usually makes a gap too narrow.", "The bands have a gap of 1.22 eV, against a gap of 1.23 eV without spin–orbit coupling.", "The sums count the calculated bands' states within 1.2 eV of the band edges, with BoltzTraP2's limit on the Fermi function's argument (fd._FD_XMAX) set to 60. For the second set, our script finds the mean squared velocity at each energy in bins of 0.005 meV, on up to eight randomly shifted k-meshes.", "BoltzTraP2 interpolated the bands from 448 k-points that symmetry leaves distinct, and misses further points near the edges by about 3 meV. The crystal's lattice planes lie up to 13.6 Å apart, so each k-point near a band edge was put on a line of 12 across the zone, at right angles to those planes. As a check, the sums were repeated with lines of half as many, and with a Fourier series that is smoother from one line to the next, each time with other random shifts. That changes the given tables of Seebeck coefficients and conductivities by 5% or less, with a coefficient's size taken as at least 86 μV/K and at most 500. Any that it changes by over 5%, or doesn't give, is null, as is an axis's coefficient wherever its conductivity is. So is any mass or power factor that rests on one, or itself changes by over 10%, or whose best doping isn't settled.", "The undoped values hang on the gap, and the coefficient above all on the assumption that electrons and holes have the same relaxation time. At 600 K they hold only for a perfect crystal, since a real one's defects can outnumber so few carriers. At 300 K so few carriers cross the gap that they aren't given.", "The remaining notes are on the crystal's structure and ground state.", "The crystal lies 6 meV per atom above another structure of this formula, a measured one (COD 1539808) in space group C2/c."]}, "run_times": {"this_property": ["r²SCAN+SOC single point with band energies, 3 runs (30 atoms, 20 k-points): from 42 s (bands at 31 k-points) to 2.2 min (bands at 109 k-points) on 16 vCPUs (Intel Xeon), summing to 3.7 min.", "r²SCAN+SOC single point with band energies, 2 runs (30 atoms, 20 k-points, bands at 154 k-points): 4.8 min each on 16 vCPUs (Intel Xeon).", "BoltzTraP2, band interpolation and Boltzmann transport, 3 runs (30 atoms, 29 bands): from 18 s (307 irreducible k-points) to 25 s (448 irreducible k-points) on 4 vCPUs (AMD EPYC), summing to 63 s.", "Together these used 3.6 vCPU-hours."]}}